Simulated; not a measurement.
{"formula": "Ta2Al", "space_group": "P4_2/mnm", "property": "a calculation that gave no result", "of": "relaxed structure and ground state", "method": {"name": "LAK", "program": "VASP 6.6.1", "in_general": "The crystal is relaxed with density functional theory in VASP, a plane-wave PAW code, using LAK, a meta-GGA functional, with spin. DFT starts from a learned potential's guess (PET-MAD or PET-OMat) where that lies near the starting structure, and from the starting structure too where the guess goes far. A few collinear magnetic orders are tried wherever a moment survives, and the relaxation keeps the starting symmetry unless such an order lowers it. All this is at 0 K, for perfectly ordered crystals, without zero-point energy, spin–orbit coupling, a Hubbard U or long-range dispersion forces. VASP gives the energies, forces and stresses, and our own optimiser moves the atoms and the cell, with the stress corrected for the finite cutoff."}, "notes": ["Its times may leave out other runs that it had begun."], "structure": {"relaxed_in": null, "starting_structure": "a calculated one from the Materials Project", "before_relaxation": {"space_group": "P4_2/mnm", "cell": {"a": 9.905, "c": 5.195}, "sites": [["Ta", "4f", 0.398, 0.398, 0], ["Ta", "8i", 0.1292, 0.4642, 0], ["Ta", "8j", 0.1814, 0.1814, 0.2518], ["Al", "2a", 0, 0, 0], ["Al", "8i", 0.0664, 0.7376, 0]]}}, "notes_on_the_results": {"notes": ["The electrons did not reach self-consistency."]}, "run_times": {"this_calculation": ["The learned potential PET-MAD, first guess at the structure, which DFT may not use (30 atoms): 12 s on 4 vCPUs (Intel Xeon).", "VASP, LAK single point (30 atoms, 12 k-points, spin-polarised, light settings): 65 min on 4 vCPUs (AMD EPYC).", "The learned potential PET-OMat, finite-difference Hessian to precondition DFT's relaxation (30 atoms): 12 s on 4 vCPUs (AMD EPYC).", "VASP, LAK relaxation, with its SCF unconverged, 2 runs (30 atoms, 54 k-points, spin-polarised): 35 to 36 min each on 16 vCPUs (AMD EPYC).", "VASP, check of an input that wasn't run, unfinished: 3 s on 16 vCPUs (AMD EPYC).", "Together these used 23 vCPU-hours."]}}